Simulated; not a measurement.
{"formula": "CaAu4Ga2Al", "space_group": "R-3m", "property": "electric field gradients and quadrupole couplings", "method": {"name": "r²SCAN", "program": "dft", "known_error": "These runs use's own PAW data, which differ from the ground state's."}, "notes": ["The gradients are for atoms at rest. Vzz is the tensor's principal value of largest size. A coupling is the size of eQVzz/h, for the isotope's tabulated quadrupole moment Q (Stone, IAEA, INDC(NDS)-0833, 2021). A site's number counts its element's sites in the structure's order.", "Spin–orbit coupling is left out, which can move the gradients at and beside Au. In our tests it moved some heavy elements' by next to nothing, and Bi's in Bi₂Se₃ by over half."], "caution": "Some of these results are doubtful; see the notes after them.", "values": {"sites": {"Ca": {"Vzz_1e21_V_per_m2": 0.18, "asymmetry": 0.0, "isotope": "43Ca", "quadrupole_coupling_size_MHz": 0.179, "highest_NQR_line_MHz": 0.038}, "Au1": {"Vzz_1e21_V_per_m2": 4.1, "asymmetry": 0.0, "Vzz_axis": "along c", "isotope": "197Au", "quadrupole_coupling_size_MHz": 54.2, "highest_NQR_line_MHz": 27.1}, "Au2": {"Vzz_1e21_V_per_m2": 14.0, "asymmetry": 0.0, "Vzz_axis": "along c (towards a neighbouring Al)", "isotope": "197Au", "quadrupole_coupling_size_MHz": 185, "highest_NQR_line_MHz": 92.4}, "Ga": {"Vzz_1e21_V_per_m2": 10.7, "asymmetry": 0.0, "isotope": "69Ga", "quadrupole_coupling_size_MHz": 44.4, "highest_NQR_line_MHz": 22.2}, "Al": {"Vzz_1e21_V_per_m2": 0.84, "asymmetry": 0.0, "isotope": "27Al", "quadrupole_coupling_size_MHz": 2.97, "highest_NQR_line_MHz": 0.89}}}, "structure": {"cell": {"a": 4.418, "c": 27.247}, "sites": [["Ca", "3a", 0, 0, 0], ["Au", "6c", 0, 0, 0.1389], ["Au", "6c", 0, 0, 0.4036], ["Ga", "6c", 0, 0, 0.2576], ["Al", "3b", 0, 0, 0.5]], "relaxed_in": "r²SCAN", "starting_structure": "a calculated one from the Alexandria database"}, "ground_state": {"method": "r²SCAN", "program": "dft", "energy_above_hull_meV_per_atom": 85, "magnetic_order": "none"}, "notes_on_the_results": {"notes": ["By Löwdin's projections in the DFT code, Au1's d orbitals hold 9.64 electrons, and dxy + dx²−y² − (dxz + dyz)/2 − dz² is −0.05, with z along the axis of Vzz; Au2's d orbitals hold 9.60 electrons, and dxy + dx²−y² − (dxz + dyz)/2 − dz² is −0.02, with z along the axis of Vzz. These counts move charge from anions to cations, so they compare only between sites with like neighbours, and to about 0.03 electron. A positive imbalance makes Vzz more positive, but uneven p orbitals, which aren't counted, often outweigh it.", "The gradient at Au1 and Au2 is less sure than the known error says. Those of linear gold(I) were 11 to 38% too small, and those of square-planar gold(III) up to 1.9 mm/s off, most of all where the measured one is near zero.", "At Ca, Ga and Al, a coarser mesh of k-points may change the gradient by up to a quarter, or by 0.04 × 10²¹ V/m² where it is small."]}, "run_times": {"this_property": ["r²SCAN single point with electric field gradients (8 atoms, 2,700 k-points): 92 s on 4 vCPUs (Intel Xeon).", "r²SCAN single point with electric field gradients on a coarser k-mesh as a check (8 atoms, 1,350 k-points): 57 s on 4 vCPUs (Intel Xeon).", "r²SCAN single point (8 atoms, 722 k-points): 29 s on 4 vCPUs (AMD EPYC).", "Together these used 12 vCPU-minutes."]}}